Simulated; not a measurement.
{"formula": "ZnSnO2", "space_group": "C2/m", "property": "orbital make-up of the electronic states", "method": {"name": "r²SCAN, with Löwdin's projections of the states", "program": "our DFT code", "known_error": "In our tests on 61 crystals, our DFT code and VASP agreed within 0.05 eV on a centre and 1 point on a share nine times in ten, but another choice of orbitals often changes a share by 10 to 60% of itself, and typically moves a centre by 0.1 eV, or by 0.3 for an early metal's d and 0.7 for a metal's p."}, "notes": ["Our DFT code projects the states on free atoms' orbitals, made orthogonal by Löwdin's method, and our own script averages over energy, so counts and shares are approximate.", "A shell's centre is the mean energy of the middle 80% of its filled states, over all its element's atoms, and its marks are the means around their 10% and 90% points. Its count includes its share of the bonds, so a formally empty shell has one too.", "What a shell has below the lowest energy that is counted, as in the 2s bands of N, O and F, is left out, so its count can be short.", "In our tests against measurement (in arXiv:1505.05245 and arXiv:2007.11150), r²SCAN put the d states of Zn and Cd 1.6 to 3.2 eV too high.", "Energies are from the valence-band top, and states are counted down to −12 eV, or −17 for Zn 3d and Sn 5s. A shell may have gaps between its marks, so its centre is a mean and needn't be a level. Weight in a distant band can pull a mark far out, and the centre too.", "The shares of the highest filled and the lowest empty state are means over any states that are degenerate with them. Those within 0.3 eV can differ, since a flatter band nearby can outweigh that state.", "The rest of the states lies in shells that aren't named, such as most elements' outer s, or in no orbital, as between the atoms. Most metals' empty p shells aren't projected on, so their neighbours' counts and shares take in part of that weight.", "These states are calculated without spin–orbit coupling, which would split Sn 5p.", "The remaining notes are on the crystal's structure and ground state.", "The gap of an oxide of Zn, Cd, In or tetravalent Sn in r²SCAN is often half the real one."], "caution": "The crystal's structure or ground state is in some doubt; see the notes after the results.", "structure": {"cell": {"a": 16.065, "b": 3.383, "c": 11.895, "beta": 130.9}, "sites": [["Zn", "4i", 0.0848, 0, 0.1935], ["Zn", "4i", 0.1843, 0, 0.5887], ["Sn", "4i", 0.3209, 0, 0.9442], ["Sn", "4i", 0.4839, 0, 0.3318], ["O", "4i", 0.0752, 0, 0.976], ["O", "4i", 0.0879, 0, 0.3661], ["O", "4i", 0.3351, 0, 0.7736], ["O", "4i", 0.392, 0, 0.4347]], "relaxed_in": "r²SCAN", "starting_structure": "a calculated one from the Alexandria database"}, "values": {"filled_shells": {"Zn 3d": {"electrons_per_atom": 9.9, "centre_eV": -5.6, "lower_mark_eV": -6.7, "upper_mark_eV": -3.5}, "Sn 5s": {"electrons_per_atom": 1.5, "centre_eV": -4.63, "lower_mark_eV": -7.7, "upper_mark_eV": -0.3}, "Sn 5p": {"electrons_per_atom": 1.3, "centre_eV": -3.36, "lower_mark_eV": -6.6, "upper_mark_eV": -0.5}, "O 2p": {"electrons_per_atom": 5.2, "centre_eV": -3.86, "lower_mark_eV": -6.9, "upper_mark_eV": -1.4}}, "shares_within_0.3_eV_of_the_valence_band_top_percent": {"O 2p": 43, "Sn 5s": 35, "Sn 5p": 18, "Zn 3d": 2, "the rest": 3}, "shares_within_0.3_eV_of_the_conduction_band_bottom_percent": {"Sn 5p": 49, "O 2p": 18, "Sn 5s": 3, "Zn 3d": 1, "the rest": 29}, "shares_of_the_highest_filled_state_percent": {"O 2p": 40, "Sn 5s": 40, "Sn 5p": 18, "the rest": 2}, "shares_of_the_lowest_empty_state_percent": {"Sn 5p": 52, "O 2p": 17, "Sn 5s": 3, "Zn 3d": 1, "the rest": 27}}, "ground_state": {"method": "r²SCAN", "program": "our DFT code", "energy_above_hull_meV_per_atom": 128, "magnetic_order": "none"}, "notes_on_the_results": {"notes": ["The remaining notes are on the crystal's structure and ground state.", "The crystal's relaxation began in space group P-1 with 16 atoms in the primitive cell, and ended within 0.03 Å of the higher symmetry of space group C2/m.", "Learned potentials relaxed some other structures of this formula and put them higher, and DFT didn't calculate them, so one may still be lower."]}, "run_times": {"this_property": ["Our DFT code, r²SCAN single point with density of states (16 atoms, 72 k-points, 833-point k-mesh for the density of states): 42 s on 16 vCPUs (AMD EPYC)."]}}